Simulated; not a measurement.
{"formula": "Hf2ZrNi4Sb4", "space_group": "I-42m", "property": "lattice thermal conductivity", "of": {"temperature_K": 600}, "method": {"name": "the phonons' Boltzmann equation with three-phonon, four-phonon and isotope scattering, and wave-like tunnelling between branches, on forces from r²SCAN", "program": "The DFT code, phono3py 4.13 and FourPhonon 1.3, with our own scripts for the force constants", "known_error": "In our test of r²SCAN near 300 K on 44 crystals that are bonded in three dimensions, it lay typically 13% above single crystals' measured values and 50% above polycrystals', and one in ten was off by a factor of 2."}, "notes": ["Hf and Zr are ordered here on sites with like surroundings, over which a real sample may mix them at random. The conductivity is the ordered model's. Scattering by disorder is left out, so the disordered alloy's may be several times lower, above all where it mixes unlike masses.", "The conductivity is a mean over directions, for the perfect lattice as it is at 0 K, whether or not that survives to this temperature.", "The force constants were fitted to the forces in 126 randomly displaced supercells, with Born charges found by perturbation theory with r²SCAN.", "The strongest bonds set the cubic forces' share, which says little of a loosely held atom.", "The carriers' medians are weighted by the heat that each mode carries, and that of the free path needn't be the product of the other two. These medians follow whichever modes still carry the heat, so more scattering can raise them.", "Branches are counted from the lowest at each wavevector.", "The phonons' mesh has 810 wavevectors, and a listed mode's share of the heat is that of all its equivalent wavevectors together. The modes nearest Γ also stand for the longer waves that the mesh misses, so their shares, and those of the lowest frequencies, depend on the mesh.", "Tunnelling between branches is in the conductivity, and is left out of the shares of the heat and of the medians.", "An element's sites are numbered in the order in which the structure lists them.", "Wavevectors q are in the reciprocal axes of the conventional cell.", "The values leave out spin–orbit coupling."], "caution": "The crystal's structure or ground state is in some doubt; see the notes after the results.", "values": {"conductivity_W_per_m_K": 4.1, "conductivity_by_axis_W_per_m_K": {"a": 4.2, "b": 4.2, "c": 3.9}, "isotopically_pure_conductivity_W_per_m_K": 4.2, "conductivity_in_100_nm_grains_W_per_m_K": 2.8, "conductivity_by_axis_within_one_100_nm_grain_W_per_m_K": {"a": 2.9, "b": 2.9, "c": 2.6}, "frequency_below_which_heat_is_carried_in_100_nm_grains_cm-1": {"50%": 64, "90%": 155}, "percent_of_heat_by_the_lowest_three_branches_in_100_nm_grains": 76, "lattice_thermal_diffusivity_mm2_per_s": 2.0, "isochoric_heat_capacity_MJ_per_m3_K": 2.05, "heat_carriers": {"median_free_path_nm": 43, "median_speed_km_per_s": 2.6, "median_lifetime_ps": 12, "percent_of_heat_capacity_that_carries_half_the_heat": 0.92}, "frequency_below_which_heat_is_carried_cm-1": {"50%": 52, "90%": 130}, "percent_of_heat_by_frequency_cm-1": {"0 to 20": 6, "20 to 40": 30, "40 to 60": 22, "60 to 80": 21, "80 to 100": 6, "100 to 120": 3, "120 to 140": 3, "140 to 160": 3, "160 to 180": 3, "over 180": 3}, "percent_of_heat_by_branch": {"1": 25, "2": 27, "3": 31, "4": 1, "5": 1, "6": 1, "7 to 33": 13}, "modes_that_carry_the_most_heat": [{"branch": 3, "at": "q = (1/9, 0, 1/5)", "equivalent_wavevectors": 8, "frequency_cm-1": 40, "speed_km_per_s": 4.6, "lifetime_ps": 28, "percent_of_heat": 4.5}, {"branch": 3, "at": "q = (1/9, 0, 0)", "equivalent_wavevectors": 4, "frequency_cm-1": 30, "speed_km_per_s": 4.9, "lifetime_ps": 39, "percent_of_heat": 4.2}, {"branch": 3, "at": "q = (1/9, 1/9, 1/5)", "equivalent_wavevectors": 8, "frequency_cm-1": 49, "speed_km_per_s": 4.5, "lifetime_ps": 19, "percent_of_heat": 2.7}, {"branch": 2, "at": "q = (1/9, 0, 1/5)", "equivalent_wavevectors": 8, "frequency_cm-1": 24, "speed_km_per_s": 2.9, "lifetime_ps": 41, "percent_of_heat": 2.5}, {"branch": 3, "at": "q = (0, 0, 1/5)", "equivalent_wavevectors": 2, "frequency_cm-1": 27, "speed_km_per_s": 4.8, "lifetime_ps": 51, "percent_of_heat": 2.4}, {"branch": 1, "at": "q = (1/9, 0, 0)", "equivalent_wavevectors": 4, "frequency_cm-1": 16, "speed_km_per_s": 2.7, "lifetime_ps": 70, "percent_of_heat": 2.3}, {"branch": 3, "at": "q = (2/9, 1/9, 1/5)", "equivalent_wavevectors": 16, "frequency_cm-1": 69, "speed_km_per_s": 4.1, "lifetime_ps": 11, "percent_of_heat": 2.1}, {"branch": 1, "at": "q = (1/9, 0, 1/5)", "equivalent_wavevectors": 8, "frequency_cm-1": 23, "speed_km_per_s": 2.7, "lifetime_ps": 39, "percent_of_heat": 2.1}], "heat_capacity_weighted_anharmonic_linewidth_percent_of_frequency": 1.6, "cubic_forces_at_classical_thermal_displacements_percent_of_harmonic": 19, "four_phonon_percent_of_heat_carrying_phonons_scattering": 5, "tunnelling_percent_of_conductivity": 5}, "structure": {"cell": {"a": 6.053, "c": 11.943}, "sites": [["Hf", "4d", 0, 0.5, 0.25], ["Zr", "2a", 0, 0, 0], ["Ni", "8i", 0.2399, 0.2399, 0.1298], ["Sb", "4c", 0, 0.5, 0], ["Sb", "4e", 0, 0, 0.2631]], "relaxed_in": "r²SCAN", "starting_structure": "a calculated one from the Open Quantum Materials Database"}, "ground_state": {"method": "r²SCAN", "program": "dft", "energy_above_hull_meV_per_atom": 0, "magnetic_order": "none"}, "notes_on_the_results": {"notes": ["The conductivity would be 5% higher without four-phonon scattering, and unchanged in the relaxation-time approximation.", "Our own correction for the longest sound waves, which phono3py's mesh samples poorly, gives 12% of the conductivity.", "The grains' walls are taken to scatter every phonon. The conductivity in grains includes 0.19 W/(m K) of tunnelling, which was calculated again with the walls' scattering added to the modes' widths. The values by axis within one grain include tunnelling.", "Tunnelling isn't calculated again for the mean values without four-phonon scattering and with one isotope of each element, but is held at 0.19 W/(m K).", "By the fitted force constants, the lowest optical mode at Γ is 95 cm⁻¹, moving the atoms mostly perpendicular to c, with 54% of its kinetic energy on Sb (39% on Sb1 and 15% on Sb2) and 42% on Hf; and the lowest mode of the waves that double the cell, at the zone-boundary point q = (0, 0, 1), is 59 cm⁻¹, moving the atoms mostly perpendicular to c, with 46% of its kinetic energy on Hf, 37% on Sb (26% on Sb2 and 10% on Sb1) and 17% on Ni. A mode can be low because its atoms are heavy, so these shares needn't show which atom is held most loosely.", "A separate calculation of its harmonic spectrum, by frozen waves, found no imaginary mode at its own wavevectors.", "The remaining notes are on the crystal's structure and ground state.", "Without spin–orbit coupling, a narrow gap in r²SCAN of a compound of Sb, Te, Hg or Tl can be too wide as well as too narrow."]}, "run_times": {"this_property": ["Drawing of randomly displaced supercells: 1 s on 4 vCPUs (AMD EPYC).", "r²SCAN single point, 102 runs: from 10 s (44 atoms, 2×2×2 k-mesh) to 49 s (55 atoms, 12 k-points) on 16 vCPUs, summing to 39 min.", "r²SCAN single point, 28 runs (33 atoms): from 26 s (9 k-points) to 52 s (12 k-points) on 4 vCPUs (AMD EPYC), summing to 19 min.", "r²SCAN DFPT permittivity and Born charges with their ground state (11 atoms, 5×5×5 k-mesh, further k-points of its own for the field's response): 50 s on 16 vCPUs (AMD EPYC).", "phono3py and FourPhonon, phonon Boltzmann transport with three-phonon scattering and randomly sampled four-phonon processes, after a fit of force constants to given forces (11 atoms, 810 three-phonon q-points): 3.3 min on 16 vCPUs (AMD EPYC).", "Together these used 13 vCPU-hours."]}}